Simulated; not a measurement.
{"formula": "Rb3Sb2Br9", "space_group": "P2_1/c", "property": "spin–orbit splittings at the band edges", "method": {"name": "r²SCAN with spin–orbit coupling", "program": "dft", "known_error": "In our tests on 11 semiconductors with no atom heavier than tellurium, r²SCAN's split-off energies were typically 5% under the measured ones (in Carrier and Wei, arXiv:cond-mat/0403409), while its gaps are usually too narrow, and its spin splittings have had only one test against measurement (Sakano et al., arXiv:1205.3005)."}, "notes": ["The bands, and so the gap, were made self-consistent with spin–orbit coupling, with no atom moved.", "The crystal has an inversion, which with time reversal keeps every level twofold, so no band's spins are split.", "The remaining notes are on the crystal's structure and ground state.", "The gap of a halide in r²SCAN+rVV10 is typically 25 to 35% too narrow, by our tests.", "With spin–orbit coupling a gap in r²SCAN+rVV10 is usually too narrow, so it needn't be nearer the real one than the gap without."], "caution": "The crystal's structure or ground state is in some doubt; see the notes after the results.", "values": {"r²SCAN_gap_without_the_coupling_eV": 2.38, "r²SCAN_gap_with_the_coupling_eV": 2.18, "valence_top_at": "Γ", "conduction_bottom_at": "Γ", "valence_spin_splitting_meV": 0, "valence_spin_splitting_coefficient_α_eV_Å": 0, "conduction_spin_splitting_meV": 0, "conduction_spin_splitting_coefficient_α_eV_Å": 0}, "measured": ["Measured on Rb3Sb2Br9 (P-3m1): optical gap 2.48 eV.", "Measured on Rb3Sb2Br9 (P-3m1): optical gap 2.48 eV (at an unstated temperature)."], "structure": {"cell": {"a": 13.601, "b": 7.556, "c": 23.527, "beta": 124.83}, "sites": [["Rb", "4e", 0.0469, 0.0262, 0.3969], ["Rb", "4e", 0.3062, 0.5216, 0.7758], ["Rb", "4e", 0.38, 0.0182, 0.0639], ["Sb", "4e", 0.1761, 0.5071, 0.3429], ["Sb", "4e", 0.3179, 0.5065, 0.1547], ["Br", "4e", 0.0529, 0.6781, 0.7563], ["Br", "4e", 0.0935, 0.5642, 0.4204], ["Br", "4e", 0.1427, 0.1987, 0.5588], ["Br", "4e", 0.1841, 0.7009, 0.6086], ["Br", "4e", 0.2428, 0.0735, 0.7465], ["Br", "4e", 0.2942, 0.2148, 0.4132], ["Br", "4e", 0.3711, 0.7068, 0.4227], ["Br", "4e", 0.4028, 0.5566, 0.0774], ["Br", "4e", 0.477, 0.1942, 0.2207]], "relaxed_in": "r²SCAN+rVV10", "starting_structure": "a calculated one from the Materials Project"}, "ground_state": {"method": "r²SCAN+rVV10", "program": "dft", "energy_above_hull_meV_per_atom": 0, "magnetic_order": "none"}, "notes_on_the_results": {"notes": ["Without the coupling, neither edge is a threefold level that lies clear of the other bands, so no split-off energy is given.", "The remaining notes are on the crystal's structure and ground state.", "The ground state's band edges weren't searched for again with spin–orbit coupling, so its gap with that may be too wide."]}, "run_times": {"this_property": ["r²SCAN single point, 2 runs (56 atoms): 8 s (6 k-points) and 31 s (24 k-points) on 16 vCPUs.", "r²SCAN single point with band energies, 3 runs (56 atoms, 6 k-points): from 52 s (bands at 48 k-points) to 89 s (bands at 38 k-points) on 16 vCPUs, summing to 3.4 min.", "r²SCAN+SOC single point with band energies (56 atoms, 6 k-points, with a search for the band edges over many further k-points): 3.6 min on 16 vCPUs (Intel Xeon).", "Together these used 2.0 vCPU-hours."]}}